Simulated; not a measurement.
{"material": "amorphous Ge₁₅S₇₀Te₁₅", "nominal_atomic_percent": {"Ge": 15.0, "S": 70.0, "Te": 15.0}, "how_its_cells_were_made": "A learned potential (a NEP) cooled 6 melts of about 100 atoms (starting temperature 1200 K) at 0.7 K/ps, under 0.3 GPa, and another, PET-MAD, annealed them. VASP, in r²SCAN+rVV10 without spin, then relaxed each glass's atoms and volume at 0 K. The melts were cooled under a load, which was chosen to bring six trial glasses near their measured densities. So fast a quench leaves more disorder than a real glass has, and the composition may really crystallise or unmix.", "cell": "Number 5 of 6. One cell's values scatter about the glass's.", "atoms_in_the_cell": {"Ge": 15, "S": 70, "Te": 15}, "structure": {"method": "A learned potential's quench, last relaxed in r²SCAN+rVV10 by our DFT code.", "cubic_cell_side_angstrom": 14.286, "positions_angstrom": {"Ge": [[11.23, 11.7, 8.04], [7.92, 0.86, 4.49], [1.17, 10.87, 12.61], [9.35, 12.62, 5.03], [9.93, 3.78, 9.49], [3.66, 9.95, 7.61], [9.83, 6.31, 7.48], [0.33, 10.78, 7.82], [11.24, 13.7, 13.72], [5.74, 2.09, 2.26], [13.15, 10.99, 1.08], [10.03, 0.8, 10.97], [4.76, 1.96, 5.36], [8.49, 6.96, 4.98], [6.9, 7.91, 2.67]], "S": [[12.57, 9.97, 7.45], [0.4, 12.07, 9.67], [9.86, 2.05, 8.08], [4.96, 7.54, 9.74], [11.98, 4.34, 8.67], [6.05, 6.71, 1.01], [7.18, 12.38, 10.19], [4.96, 4.28, 8.06], [2.8, 12.74, 0.49], [12.19, 13.69, 7.72], [1.13, 7.5, 2.85], [4.64, 0.65, 3.54], [3.55, 0.89, 6.89], [9.45, 5.05, 5.67], [9.53, 5.99, 13.32], [12.25, 3.68, 14.13], [9.28, 13.88, 12.67], [11.09, 0.34, 1.46], [3.47, 1.46, 11.36], [5.46, 1.63, 0.09], [0.68, 4.81, 11.54], [1.66, 1.69, 6.76], [1.1, 3.44, 3.29], [10.05, 0.49, 5.05], [8.43, 9.06, 13.9], [7.22, 13.04, 4.49], [9.08, 8.23, 6.73], [3.02, 6.67, 13.54], [12.67, 6.53, 4.57], [8.65, 5.58, 9.25], [4.7, 12.71, 13.82], [1.66, 8.97, 7.88], [1.98, 2.31, 1.83], [11.59, 11.5, 13.84], [12.2, 0.35, 10.65], [7.95, 1.78, 2.47], [9.67, 2.96, 11.54], [0.97, 12.25, 6.26], [2.86, 9.7, 11.92], [6.3, 7.05, 4.66], [9.12, 7.64, 2.96], [1.56, 13.04, 13.19], [14.26, 7.69, 4.71], [13.2, 4.66, 5.43], [0.52, 9.81, 0.19], [13.96, 12.56, 2.5], [5.49, 4.16, 3.14], [6.52, 10.09, 2.58], [12.15, 9.36, 2.3], [4.04, 3.95, 4.58], [9.7, 7.91, 12.72], [12.82, 7.2, 14.27], [3.89, 11.89, 8.67], [8.85, 0.53, 9.08], [12.81, 0.58, 12.62], [6.01, 13.89, 0.47], [5.27, 8.43, 7.92], [1.57, 3.08, 14.24], [1.73, 1.15, 10.3], [9.89, 11.32, 3.32], [11.91, 6.37, 8.31], [3.4, 9.25, 4.33], [13.75, 10.98, 11.15], [9.27, 11.55, 6.96], [6.13, 4.32, 11.6], [10.62, 11.37, 10.19], [11.56, 10.25, 4.02], [4.05, 10.8, 5.58], [6.89, 2.12, 6.04], [5.1, 0.92, 10.29]], "Te": [[13.49, 0.44, 1.55], [12.98, 2.87, 3.85], [0.13, 5.89, 1.5], [5.04, 11.36, 10.71], [12.64, 4.32, 11.82], [3.45, 5.64, 9.38], [13.13, 13.2, 5.57], [11.25, 5.68, 0.86], [8.49, 10.34, 9.99], [1.3, 2.99, 8.78], [6.33, 3.08, 9.73], [4.13, 10.09, 2.22], [1.45, 7.23, 11.67], [6.19, 8.3, 13.46], [3.51, 4.36, 13.33]]}}, "density": {"method": "The volume that VASP's r²SCAN+rVV10 gave after the learned potential's quench.", "known_error": "It was about 4% under the measured density in 32 chalcogenide glasses and films.", "g_per_cm3": 2.99}, "thermal_conductivity": {"method": "Calculated by the harmonic theory of Allen and Feldman, in r²SCAN+rVV10 without spin, by our plane-wave PAW DFT code. That relaxed the cell's atoms again at its volume, to 0.003 eV/Å, and found its force constants by perturbation theory, at 300 eV and Γ. They were interpolated to 4×4×4 wavevectors, with the long-ranged forces of the Born charges. A mode's diffusivity sums its couplings to the others by the heat flux, and we gave that sum's delta function a Gaussian's standard deviation of 0.54 meV, which is four spacings of the lower half of the modes. The modes have Bose–Einstein statistics, and the structure is frozen at every temperature. Anharmonicity, the long free paths of sound waves, any electrons' heat and a film's interfaces are left out.", "known_error": "It usually reads low, and it failed its check on changes. For about 35 chalcogenide glasses and films at room temperature, it gave a median of about 0.75 of the measured value, and 0.6 to 1.15 for eight in ten. Most bulk selenides read about 0.7, as did Ge₂Sb₂Te₅, the best-measured film, while one laboratory's films and two Te-rich glasses mostly read high. It followed the changes among bulk Ge–Ga–Se glasses, but among like tellurides it did worse than assuming none. Other temperatures are unchecked, and many such glasses soften or crystallise below 600 K.", "at_300_k_w_per_m_k": 0.148, "along_x_y_and_z_at_300_k_w_per_m_k": [0.154, 0.132, 0.159], "by_temperature_w_per_m_k": {"100 K": 0.129, "150 K": 0.139, "200 K": 0.144, "250 K": 0.147, "300 K": 0.148, "400 K": 0.15, "500 K": 0.151, "600 K": 0.151}}, "dielectric_response": {"method": "Perturbation theory in r²SCAN+rVV10 by our DFT code, on one shifted k-point, with the ions' part from the harmonic modes at Γ. One soft mode can dominate that part in a cell.", "known_error": "These weren't checked against measurements, and defect levels in a quenched cell's gap can inflate them. In 99 chalcogenide cells the electronic constant was a median 6% above that of a method in VASP, and the static one 9%.", "electronic_dielectric_constant": 5.51, "static_dielectric_constant": 7.84, "mean_born_charges_e": {"Ge": 2.54, "S": -0.79, "Te": 1.16}}, "run_times": ["r²SCAN+rVV10 relaxation, perturbation theory with a field and Allen–Feldman sums in our DFT code (100 atoms): 759 s on 16 vCPUs (AMD EPYC)."]}